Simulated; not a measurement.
{"formula": "PdSe2", "space_group": "C2/m", "property": "optical response and colour of a metal", "method": {"name": "r²SCAN", "program": "dft", "known_error": "In our tests on 21 metals, its reflectance near 633 nm missed the measured one by 4 percentage points in the median, but by 19 to 28 in copper, TiN and AuAl₂, and in an earlier test by 38 in VN."}, "notes": ["The spectrum is that of independent particles, without local fields or spin–orbit coupling. The free electrons' damping isn't calculated, but taken as 0.1 eV. The transitions between bands are smeared by 0.1 eV, and their lifetimes, which would smooth peaks and dips, are left out.", "A reflectance is a flat surface's at normal incidence, and the colour is that of its mirror reflection in daylight. They and ε are means over polarisations. The film is free-standing and has that mean ε, and the sunlight is AM1.5G. The sphere is far smaller than the wavelength, and a value for a range is a mean over photon energy.", "The lowest plasmon is taken as the first energy at which ε₁ rises through zero with an ε₂ under 2, or under 5 if that zero is sharp. The strongest peak of energy loss can lie far higher. Over 8 eV ε₁ often grazes zero, so the plasmon can be many eV wide, and another zero could have counted. Its energy hasn't been tested against measurement."], "caution": "The crystal's structure or ground state is in some doubt; see the notes after the results.", "structure": {"cell": {"a": 19.896, "b": 3.784, "c": 4.93, "beta": 90.29}, "sites": [["Pd", "2a", 0, 0, 0], ["Pd", "4i", 0.3365, 0, 0.4675], ["Se", "4i", 0.1261, 0, 0.8349], ["Se", "4i", 0.2102, 0, 0.2493], ["Se", "4i", 0.4625, 0, 0.6876]], "relaxed_in": "r²SCAN", "starting_structure": "a calculated one from the Open Quantum Materials Database"}, "values": {"unscreened_plasma_energy_of_free_electrons_eV": 3.11, "least_unscreened_plasma_energy_over_polarisations_eV": 2.46, "polarisation_of_plasmon_and_onset": "in the direction in which the crystal conducts best", "lowest_plasmon_eV": 19.08, "interband_onset_eV": null, "reflectance_percent": {"450 nm": 50, "550 nm": 56, "633 nm": 54, "650 nm": 54}, "permittivity_at_633_nm": {"ε1": -1.8, "ε2": 18}, "interband_ε2": {"0.5 eV": 64, "0.75 eV": 53, "1 eV": 30, "1.25 eV": 26, "1.5 eV": 25, "2 eV": 18, "3 eV": 11, "5 eV": 4.2}, "plasmonic_quality_−ε1/ε2_at_633_nm": 0.1, "colour_CIELAB": {"L*": 79, "a*": -3, "b*": 5, "C*": 5}, "sunlight_absorbed_by_an_opaque_piece_percent": 43, "daylight_through_a_10_nm_film_percent": 26, "width_of_hyperbolic_range_eV": 0.0, "absorption_of_a_small_sphere_in_water_um2_per_um3": {"400 to 700 nm": 18, "700 to 1350 nm": 5.8}, "mean_interband_ε2_from_800_to_2500_nm": 38}, "ground_state": {"method": "r²SCAN", "program": "dft", "energy_above_hull_meV_per_atom": 44, "magnetic_order": "none"}, "notes_on_the_results": {"notes": ["The free electrons' plasma energy is 3.11 eV (3.6 at 37° from a, 3.1 along b and 2.5 at 37° from c). The plasmon is given for light polarised in the direction in which the crystal conducts best. That polarisation's ε₁ first rises through zero at 0.50 eV, but with an ε₂ of 97 that is too damped to count as a plasmon. The lowest zero that is sharp, or has little loss, is the plasmon at 19.08 eV.", "For light polarised in the direction in which the crystal conducts best, the ε₂ of the transitions between bands is already over 1 at 0.3 eV, the lowest energy that is looked at, so no onset is given. A clear window, in which it stays under 1 just above the plasmon, is looked for only where the plasmon lies under 5 eV.", "At 633 nm, by axis, ε is −11 + 22i at 41° from a, 2.2 + 15i along b and 3.3 + 19i at 40° from c. Depending on the polarisation, the reflectance runs from 46 to 65%, a contrast of 19 points.", "Between 0.5 and 5 eV, a small sphere of it in water absorbs with its most prominent peak at 4.68 eV, where its cross-section for each volume is 87 μm² per μm³ and ε is −1.6 + 3.3i for the polarisation that absorbs most. The sphere's plasmon needs ε₁ near −3.5 and a small ε₂.", "From 4.91 eV to 7.01 eV, ε₁ is negative for one polarisation and positive for another, and that is the widest of several such stretches. But to count as hyperbolic it has to be larger in size than ε₂ in both, and no such range is 0.05 eV wide. Within that stretch it comes nearest at 5.80 eV, where ε is −2.2 + 3.9i along c and 1.8 + 2.5i along b.", "The remaining notes are on the crystal's structure and ground state.", "The crystal lies 44 meV per atom above another structure of this formula, a measured one (COD 1539273) in space group Pbca."]}, "run_times": {"this_property": ["r²SCAN single point with independent-particle optics (9 atoms, 405 k-points, 145 bands, k·p interpolation between the k-points): 51 s on 16 vCPUs (AMD EPYC)."]}}